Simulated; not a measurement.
{"formula": "BaSe", "space_group": "Fm-3m", "property": "barrier to an ion's migration", "of": {"ion": "Ba", "charge": 2, "mechanism": "vacancy", "path": "the easiest"}, "method": {"name": "HSE06 in a supercell, on paths from nudged elastic bands in the learned potential PET-MAD", "program": "The DFT code, with UPET 0.3.1 and ASE 3.30 for the paths", "known_error": "In our tests on 21 barriers of charged defects in insulators, nearly all of them vacancies, HSE06 missed the measured one by 0.16 eV on average and was too low in 17, where r²SCAN missed by 0.13 eV."}, "notes": ["The barrier is the least energy, above the lowest form of one isolated vacancy, at which the hops that were found join into an endless path. The energy to make the vacancy, its binding to other defects, and zero-point motion are left out.", "The potential's own figures, the neighbours at the saddle and the size corrections come from structures that the learned potential PET-MAD relaxed and DFT didn't. The potential was trained on r²SCAN, and has no notion of charge.", "Each energy has its own size correction, for the strain between the defect and its periodic copies, which the potential finds in a cell of 324 atoms. By a sum over point charges, the charge's interaction with its copies makes the barrier too high by about 0.7 eV divided by the static permittivity, which wasn't calculated.", "HSE06 samples the supercell's whole zone with one special k-point.", "Fixed settings of the search for hops, unless a run says otherwise: BFGS relaxes the defect's forms to 0.015 eV/Å or for 150 steps, whichever comes first. Each hop is first relaxed halfway along, in up to 5 of the roomiest ways past the atoms in between. Only hops that may bear on a barrier, and a few more, get a band, by one of those ways. Another way gets one only if its middle lies below that band's top, so a lower way can be missed. A band starts with 5 to 9 images between its ends, and has springs of 1 eV/Å² and the improved tangent. FIRE moves it to 0.3 eV/Å or for 25 steps, and then, with its top image climbing and looser limits for the others, to 0.04 eV/Å or for 80 steps. A band that passes a resting place is split there. A top image that hasn't settled is then moved on its own, by BFGS. A hop is given up if its ends relax to other places, if over 0.12 eV/Å is left on its top image, or if an atom jumps over 2.2 Å between images. In a larger cell BFGS relaxes each form and saddle to 0.01 eV/Å or for 110 steps, with a saddle kept from moving along its unstable mode, or along its band if none is found. It counts as lost there if its fastest atom's distance to one of its 4 nearest neighbours changes by over 0.3 Å. Any band still running 120 minutes into the search is stopped, and so is any relaxation at 180 minutes.", "Fixed settings of the denser bands in PET-MAD: up to 12 hops that still have no saddle, and may decide the easiest path or the barrier that was asked for, get such bands from two starts, and keep the lower. Those have 7 to 35 images between their ends, whatever number the run has set, and springs of 5 eV/Å². FIRE moves them whole for up to 250 steps, and only then do their top images climb, by BFGS. They are given up 220 minutes into the search, and in this potential the search's other two limits on time are 180 minutes longer than usual.", "Fixed settings of DFT's correction of a hop: it takes up to 10 quasi-Newton steps, which start from the potential's force constants and move no atom over 0.2 Å. They end once the next is predicted to change the energy by under 0.02 eV, or 0.06 after the last that is allowed, and that change is added. A saddle whose first forces reach 0.15 eV/Å (rms) is also tested by a step off it, if any step is left. HSE06 takes its own such steps after the semilocal functional's, from that one's geometry and force constants wherever it has settled the cell.", "The remaining notes are on the crystal's structure and ground state.", "The gap in r²SCAN+rVV10 is typically 20 to 30% too narrow, by our tests."], "caution": "Some of these results are doubtful; see the notes after them.", "values": {"barrier_eV": 1.68, "path_crosses_the_crystal": "in all three directions", "hops_calculated_in_DFT": [{"between": "two Ba sites", "length_Å": 4.67, "direction": "along ⟨110⟩", "saddle_above_the_lowest_form_eV": 1.68}], "neighbours_of_the_moving_ion": {"at_the_limiting_saddle": "2 Se at 2.96 Å, 4 more Se at 3.82 to 3.89 Å and 4 Ba at 4.14 to 4.17 Å", "nearest_other_atom_there": "Se at 5.29 Å", "nearest_Se_there_had_they_not_moved": "2.34 Å", "nearest_Se_when_it_is_on_its_lattice_site": "6 at 3.30 Å"}, "size_correction_in_the_barrier_eV": -0.1, "by_the_learned_potential_alone": {"barrier_eV": 1.79, "energies_along_the_limiting_hop_without_size_correction_eV": [0.0, 0.22, 0.67, 1.25, 1.71, 1.89, 1.75, 1.31, 0.72, 0.23, 0.0], "limiting_hop_bows_by_Å": 0.0}}, "structure": {"cell": {"a": 6.609}, "sites": [["Ba", "4a", 0, 0, 0], ["Se", "4b", 0.5, 0.5, 0.5]], "relaxed_in": "r²SCAN+rVV10", "starting_structure": "a measured one from the Crystallography Open Database"}, "ground_state": {"method": "r²SCAN+rVV10", "program": "dft", "energy_above_hull_meV_per_atom": 0, "magnetic_order": "none"}, "notes_on_the_results": {"notes": ["The supercell has 54 atoms and repeats every 14.0 Å, with the crystal's lattice held. The vacancy is made by removing Ba²⁺, against a uniform background charge, so no polaron goes with it. The lattice is r²SCAN+rVV10's, and HSE06's own could give another barrier. Nothing is added to HSE06 for the dispersion forces that the ground state's method has. The potential has no notion of charge, so its own energies may be those of another charge.", "For the vacancy and the saddle, DFT's energy is that of a structure which the potential relaxed and DFT didn't, since DFT's forces on it were already small.", "For comparison, r²SCAN+rVV10 by the DFT code puts the limiting saddle 1.73 eV above the same form of the vacancy, with the same correction for the cell's size, where HSE06 has 1.68. r²SCAN+rVV10's forces were already small for the vacancy and the saddle, which it left as the potential had relaxed them.", "On the vacancy and the saddle as the potential had relaxed them, HSE06 found forces of 0.02 and 0.03 eV/Å (rms), for which the change from relaxing, under 0.02 eV, was only estimated.", "In the supercell the potential has 1.89 eV for the saddle that limits its own easiest path, and on the same structures, with no atom moved, a second potential, PET-OMat, has 1.81 eV.", "The search follows a limited number of forms and hops, and can miss a lower path. Of 2 candidate hops, 1 was followed to a saddle. The search dropped 1 of the 2 beforehand, for lying over about 5 eV halfway or for sliding to another resting place."]}, "run_times": {"this_property": ["HSE06 single point, 3 runs: from 5 s (2 atoms, 4×4×4 k-mesh) to 2.8 min (53 atoms, 1 k-point, charged cell) on 16 vCPUs (Intel Xeon), summing to 5.4 min.", "r²SCAN+rVV10 single point, 3 runs: from 4 s (2 atoms, 4×4×4 k-mesh) to 60 s (53 atoms, 1 k-point, charged cell) on 4 vCPUs (Intel Xeon), summing to 2.1 min.", "The learned potential PET-MAD, relaxations and nudged elastic bands for a vacancy's hops, then single points of the smaller cell in PET-OMat (53 atoms, at least 1 path, minima and saddles relaxed again with 323 atoms): 92 s on 16 vCPUs (AMD EPYC).", "The learned potential PET-MAD, finite-difference Hessian to precondition DFT's steps, 2 runs (53 atoms): 38 to 40 s each on 4 vCPUs (AMD EPYC).", "Together these used 2.1 vCPU-hours."]}}